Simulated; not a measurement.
{"formula": "EuAuIn", "space_group": "Pnma", "property": "Bader charges", "method": {"name": "r²SCAN, with Bader's analysis of the density", "program": "our DFT code", "known_error": "In our tests on over 100 crystals, our DFT code's and VASP's mean charges of an element differed by 0.01 e in the median, and by about 0.3 e at most, in perchlorates, where our DFT code's match a calculation with all the electrons."}, "notes": ["A Bader charge is not an oxidation state: in a salt it's usually smaller, and in an alloy it also counts how the atoms share the space.", "Our own script averages the atoms' charges, and gives any maximum of the density on a bond between two like atoms of a non-metal or metalloid to those atoms.", "Electrons between the atoms, as in an electride, count as an atom's unless the density has a maximum there.", "The values leave out spin–orbit coupling.", "The remaining notes are on the crystal's structure and ground state.", "r²SCAN puts Eu's filled 4f levels too high, which narrows the gap of a compound of divalent Eu or closes it, and its volume can be 5% too small.", "r²SCAN can choose the wrong magnetic order in a metal."], "caution": "The crystal's structure or ground state is in some doubt; see the notes after the results.", "structure": {"cell": {"a": 7.581, "b": 4.747, "c": 8.362}, "sites": [["Eu", "4c", 0.0221, 0.25, 0.1888], ["Au", "4c", 0.2796, 0.25, 0.8904], ["In", "4c", 0.1636, 0.25, 0.5693]], "relaxed_in": "r²SCAN", "starting_structure": "a measured one from the Crystallography Open Database"}, "values": {"mean_charges_e": {"Eu": 1.32, "Au": -1.37, "In": 0.06}, "mean_basin_volumes_Å3": {"Eu": 21.1, "Au": 30.1, "In": 24.0}}, "ground_state": {"method": "r²SCAN", "program": "our DFT code", "energy_above_hull_meV_per_atom": 0, "magnetic_order": "antiferromagnetic", "kind_of_order_is_decided_in_this_method": false}, "notes_on_the_results": {"notes": ["The remaining notes are on the crystal's structure and ground state.", "The magnetic order is undecided, since the lowest states are too close to rank with confidence.", "In its magnetic order, a distortion strains the crystal by up to 0.2%, which is averaged out in the structure that is given.", "Spin–orbit coupling takes the ground state's density of states at the Fermi level from 0.60 to 0.88 per eV per atom. So large a change may come from a sharp peak, and is then unreliable."]}, "run_times": {"this_property": ["Our DFT code, r²SCAN single point with Bader charges (24 atoms, 160 k-points, spin-polarised): 2.2 min on 16 vCPUs (AMD EPYC)."]}}